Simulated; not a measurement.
{"formula": "Ba4ErRu3O12", "space_group": "Cm", "property": "surface energy and band edges", "of": {"face": "(1 1 -1)", "terminations": ["BaO, with BaO at 0.61 Å beneath it as cut", "BaO3, with Ru at 0.34 Å beneath it as cut"]}, "method": {"name": "r²SCAN on a slab", "program": "our DFT code"}, "notes": ["The cut breaks 26.6 Ba–O (2.78 to 3.20 Å), 1.7 Er–O (2.18 Å) and 1.7 Ru–O (1.92 Å) bonds per nm², for the two new faces together.", "The slab's two sides differ, so its energy and stress are their means, and any pair of numbers is in the order of the terminations.", "The slab is bare and stoichiometric. A learned potential (PET-OMat) chose its cut.", "The remaining notes are on the crystal's structure and ground state.", "The crystal's structure is within 0.1 Å of space group C2/m.", "Er is calculated as trivalent, with its 4f electrons held in the core, so their moment and levels are left out. Its PAW file is pslibrary's, regenerated with an added f projector that was set by agreement with VASP.", "r²SCAN can choose the wrong magnetic order, or give one to a crystal that really has none."], "caution": "Some of these results are doubtful; see the notes after them.", "structure": {"cell": {"a": 10.201, "b": 5.865, "c": 10.196, "beta": 108.93}, "sites": [["Ba", "2a", 0, 0, 0], ["Ba", "2a", 0.1566, 0, 0.4639], ["Ba", "2a", 0.414, 0, 0.2439], ["Ba", "2a", 0.5737, 0, 0.7112], ["Er", "2a", 0.2865, 0, 0.8553], ["Ru", "2a", 0.6971, 0, 0.0945], ["Ru", "2a", 0.7857, 0, 0.3538], ["Ru", "2a", 0.876, 0, 0.6158], ["O", "2a", 0.0717, 0, 0.7168], ["O", "2a", 0.5009, 0, 0.9944], ["O", "2a", 0.6767, 0, 0.4904], ["O", "2a", 0.8966, 0, 0.2194], ["O", "4b", 0.1664, 0.2639, 0.2295], ["O", "4b", 0.2341, 0.2632, 0.9808], ["O", "4b", 0.339, 0.263, 0.7287], ["O", "4b", 0.4078, 0.2695, 0.4801]], "relaxed_in": "r²SCAN", "starting_structure": "a calculated one from the Materials Project", "slab": {"atoms": 200, "thickness_A": 23.9, "surface_cell": {"a": 11.77, "b": 11.76, "gamma": 60.5}}}, "values": {"mean_surface_energy_J_per_m2": null, "ionisation_energy_eV": null, "electron_affinity_eV": null}, "ground_state": {"method": "r²SCAN", "program": "our DFT code", "energy_above_hull_meV_per_atom": 5, "magnetic_order_without_4f_moments": "antiferromagnetic", "kind_of_order_is_decided_in_this_method": false}, "notes_on_the_results": {"notes": ["As cut, the slab has an electric field inside, from a polar cut or from charge that passes between its sides, and it wasn't relaxed. Another termination of this face needn't have one. Such a field tilts a slab's levels, and makes its energy depend on its thickness. So its figures are unreliable, and none is given as a value.", "The remaining notes are on the crystal's structure and ground state.", "The crystal's relaxation began in space group R-3m with 20 atoms in the primitive cell, and didn't keep that symmetry.", "The magnetic order is undecided, since the states that were compared may fill their orbitals differently.", "Without a U, the gap in r²SCAN of a compound with moments on an open d shell can be several times too narrow.", "The ground state leaves out spin–orbit coupling, which is strong on Ru, and can change or remove the moments, and with them the order and any gap."], "on_the_method": {"known_error": "None applies, since it gives no value."}}, "run_times": {"this_property": ["The learned potential PET-OMat, first guess at the structure, which DFT may not use (40 atoms): 19 s on 4 vCPUs (AMD EPYC).", "The learned potential PET-OMat, screening and relaxations of candidate slabs, 5 runs: from 8 s (at most 96 atoms) to 11 min (at most 200 atoms, 10 faces) on 16 vCPUs (Intel Xeon), summing to 20 min.", "Our DFT code, r²SCAN single point, 21 runs (spin-polarised): from 71 s (40 atoms, 54 k-points) to 32 min (200 atoms, 9 k-points, cell with vacuum) on 16 vCPUs (Intel Xeon), summing to 4.1 h.", "Our DFT code, r²SCAN relaxation in a fixed cell, 10 runs (spin-polarised, cell with vacuum): from 7.5 min (120 atoms, 9 k-points, 8 steps) to 30 min (160 atoms, 4 k-points, 15 steps) on 16 vCPUs, summing to 2.8 h.", "Our DFT code, r²SCAN relaxation in a fixed cell, 2 runs (240 atoms, 4 k-points, spin-polarised, cell with vacuum, 8 steps): 15 to 21 min each on 32 vCPUs (Intel Xeon).", "Our DFT code, r²SCAN single point with band energies, 6 runs (spin-polarised): from 35 s (40 atoms, 12 k-points, bands at 1 k-point) to 65 min (200 atoms, 9 k-points, bands at 14 k-points, cell with vacuum) on 16 vCPUs (Intel Xeon), summing to 2.3 h.", "Our DFT code, r²SCAN single point with band energies, 2 runs (240 atoms, 6 k-points, bands at 14 k-points, spin-polarised, cell with vacuum): 28 to 39 min each on 32 vCPUs (Intel Xeon).", "Our DFT code, HSE06 single point with band energies (40 atoms, 12 k-points, bands at 1 k-point, spin-polarised): 12 min on 32 vCPUs (Intel Xeon).", "Our DFT code, HSE06 single point, with its SCF unconverged, 2 runs (120 atoms, 4 k-points, spin-polarised, cell with vacuum): 63 to 70 min each on 32 vCPUs (Intel Xeon).", "Our DFT code, HSE06 single point, out of memory, 2 runs (120 atoms, 4 k-points, spin-polarised, cell with vacuum): 2.0 to 3.0 min each on 16 vCPUs (Intel Xeon).", "Our DFT code, HSE06 single point, unfinished, 2 runs (80 atoms, 4 k-points, spin-polarised, cell with vacuum): 5.0 h each on 32 vCPUs (Intel Xeon).", "Together these used 607 vCPU-hours.", "These runs were for 7 cuts of its faces together."]}}